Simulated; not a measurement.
{"step": "(Cp)* + O* → cyclo[CCHCHCHCH]* + OH*", "abbreviations": {"Cp": "cyclopentadienyl, C5H5"}, "face": "Cu(111)", "about": "Part of a network of reactions for the thermal atomic layer deposition of Cu on itself. The slab was cut from the crystal at rev-vdW-DF2's lattice (a = 3.608 Å), and is 6.2 Å thick, with its lowest 50% of atoms held. In rev-vdW-DF2's tests of this slab with Cl, CO and an adatom, a finer k-mesh than the energies' moved an energy of adsorption by up to 0.02 eV (1.4%), a wider cell (where the site was the same) by 0.03 eV (2.2%), and more held layers by 0.04 eV (3.0%), where the percentages are of those energies' mean size.", "method": "Plane-wave PAW DFT in our DFT code. rev-vdW-DF2 made the structures and vibrations, from starts that learned potentials proposed, and r²SCAN+rVV10, optB88-vdW and RPBE are single points on those structures. optB88-vdW is close kin to rev-vdW-DF2, so their agreement shows little, and RPBE has no dispersion, so it binds large fragments too weakly. A star marks what is adsorbed. Each fragment is alone in its cell on a clean face, where a film that grows is crowded and rough. Energies are electronic, with no zero-point energy unless they say so. The slab is Cu64, with its lowest 32 atoms held, in a cell of 0.90 nm² by 22.5 Å, with a dipole correction. Its k-mesh is 2×2 shifted for structures and 4×4 shifted for energies, which are extrapolated from a Gaussian smearing of 0.2 eV. Each energy had a search for lower electronic states. rev-vdW-DF2's also tested for a magnet, and the other methods have spin only where it found one. Wavenumbers are with the slab held still, so by the reduced mass the stretch of a bond to one of its atoms is too low, by up to about half where that atom is much the lighter. Reactants and products are each at their lowest found, and apart, from runs that aren't among those timed here. Atoms count as bonded within 1.22 times the sum of their covalent radii plus 0.1 Å, and hollows of different stacking aren't told apart.", "search": "The learned potential PET-MAD began 18 scans and 40 guesses with the bonds half made, and refined the lowest, which it also tried at 24 other places. Another learned potential climbed from 32 copies of the lowest tops. DFT tried 3 of the lowest paths, and a lower one may exist. Moves between sites and conformers are taken to be faster than the step. One calculator jumped between all these structures, which is the likely cause of any warning on its trajectory's energy.", "known_errors": ["Against 15 barriers of small molecules on Ru, Rh, Ir and NiAl, derived from measurements (three are those of functionals that match molecular beams, one of them RPBE), the mean absolute error was 0.41 eV (46% of the mean size) in rev-vdW-DF2, 0.50 (55%) in r²SCAN+rVV10, 0.35 (39%) in optB88-vdW and 0.16 (18%) in RPBE. On average rev-vdW-DF2 put the 7 from the gas 0.56 eV (77%) too low, the 5 splittings on the surface 0.29 eV (31%) too low and the 3 recombinations 0.28 eV (22%) too high. In rev-vdW-DF2, 29 differences between them of over 0.2 eV (0.87 on average) were 58% off, and 86% had the right sign. So rev-vdW-DF2 missed our pass mark (0.2 eV and 25%, with differences under 50% off and 85% right in sign). RPBE met it. Trends between faces are barely tested. No measured case had a halogen, a precursor or a large ligand, or was on Mo or a silicide.", "A random 162 steps were searched again on PET-MAD alone, about three times as hard and from another seed. In rev-vdW-DF2 its top was over 0.1 eV lower (about 14% of a typical barrier) in 24, and that much higher in 11. Only 10 of the lower ones were converged saddles that lead to the products, and those were at most 0.5 eV lower.", "As a test of the program alone, VASP made r²SCAN+rVV10 single points on the same structures for 1099 steps of smaller fragments without spin. Its barriers differed from our DFT code's by a mean 0.004 eV (0.6% of their mean size), and by at most 0.03."], "outcome": "The top is a saddle that was converged on DFT's forces, with a negative curvature along its mode. DFT relaxations from its two sides gave the structures before and after it. Those could stop at 0.05 eV/Å, so either may be a shelf and no true minimum.", "top_above_the_reactants_eV": {"rev-vdW-DF2": 1.12, "r²SCAN+rVV10": 1.18, "optB88-vdW": 1.18, "RPBE": 1.15, "range": "0.06 eV, 5% of their mean size (0.06 eV without RPBE)"}, "reaction_energy_eV": {"rev-vdW-DF2": 0.6, "r²SCAN+rVV10": 0.58, "optB88-vdW": 0.62, "RPBE": 0.62, "range": "0.04 eV, 7% of their mean size (0.04 eV without RPBE)", "signs": "agree"}, "rates": {"about": "By transition-state theory, at kT/h over the highest in free energy of the top and the two sides, with no tunnelling, diffusion or count of equivalent paths. Where two fragments meet, a constant is per site, and is to be multiplied by both coverages. The adsorbate's atoms vibrate harmonically on a rigid slab, with imaginary modes and those under 50 cm⁻¹ raised to that, which understates the entropy of what is loosely bound.", "°C": [200, 300, 400], "forward": {"rev-vdW-DF2_zero_point_change_to_the_top_eV": -0.16, "rev-vdW-DF2_prefactor_over_the_top_at_300_°C_per_s": "3.2e+12", "log10_rate_constant_per_s": {"rev-vdW-DF2": [2.2, 4.1, 5.4], "r²SCAN+rVV10": [1.6, 3.5, 4.9], "optB88-vdW": [1.6, 3.5, 4.9], "RPBE": [1.9, 3.8, 5.1], "range": [0.6, 0.6, 0.5], "range_without_RPBE": [0.6, 0.6, 0.5]}}, "backward": {"rev-vdW-DF2_zero_point_change_to_the_top_eV": -0.11, "rev-vdW-DF2_prefactor_over_the_top_at_300_°C_per_s": "4.5e+12", "log10_rate_constant_per_s": {"rev-vdW-DF2": [8.3, 9.0, 9.6], "r²SCAN+rVV10": [7.4, 8.4, 9.0], "optB88-vdW": [7.9, 8.8, 9.3], "RPBE": [8.2, 9.0, 9.5], "range": [0.9, 0.6, 0.6], "range_without_RPBE": [0.9, 0.6, 0.6]}}}, "in_rev-vdW-DF2": {"apart": {"(Cp)*": "C to 1 Cu (×3)", "O*": "O to 3 Cu", "cyclo[CCHCHCHCH]*": "C to 2 Cu; C to 1 Cu (×2)", "OH*": "O to 3 Cu"}, "along_the_path": {"before": {"eV_against_the_top_on_the_structures_mesh": -1.23, "parting_C7–H8_Å": 1.09, "forming_H8–O11_Å": 2.28, "bonded": "C to 1 Cu (×3); O to 3 Cu"}, "top": {"eV_against_the_top_on_the_structures_mesh": 0.0, "parting_C7–H8_Å": 1.48, "forming_H8–O11_Å": 1.2, "bonded": "C to 1 Cu (×4); O to 2 Cu"}, "after": {"eV_against_the_top_on_the_structures_mesh": -0.44, "parting_C7–H8_Å": 2.58, "forming_H8–O11_Å": 0.98, "bonded": "C to 1 Cu (×2); C to 2 Cu; O to 2 Cu"}}, "at_the_top": {"bonds_to_the_slab_Å": {"C1–Cu(s)": [2.32], "C5–Cu(s)": [2.13], "C7–Cu(s)": [2.2], "C9–Cu(s)": [2.09], "O11–Cu(s)": [1.92, 1.93]}, "own_bonds_Å": {"C1–C3": 1.42, "C3–C5": 1.44, "C5–C7": 1.45, "C1–C9": 1.45, "C7–C9": 1.45, "H8–O11": 1.2}, "bader_charge_e": -1.2, "bader_charges_e": {"C1": -0.12, "C3": -0.09, "C5": -0.14, "C7": -0.32, "C9": -0.16, "O11": -1.05}, "work_function_eV": {"clean": 5.02, "with_it": 4.71}, "d_band_centre_of_the_bonded_atoms_when_clean_eV": -2.44, "largest_move_of_a_slab_atom_Å": 0.15, "wavenumbers_cm-1": "1314i 58 80 124 166 272 289 310 381 465 581 597 714 739 773 803 813 837 975 982 1027 1059 1104 1230 1247 1270 1308 1336 1372 3056 3069 3093 3106", "structure_Å": "C1 0.00 0.00 2.30; H2 1.01 -0.08 2.70; C3 -0.98 -1.02 2.35; H4 -0.80 -2.06 2.65; C5 -2.26 -0.43 2.11; H6 -3.21 -0.93 2.32; C7 -2.12 1.00 1.89; H8 -2.88 2.26 1.83; C9 -0.69 1.25 2.03; H10 -0.27 2.22 2.29; O11 -3.22 3.33 1.42; Cu(s) 0.55 -0.68 0.15; Cu(s) -2.07 -0.79 0.02; Cu(s) -3.27 1.44 0.07; Cu(s) -0.66 1.55 -0.03; Cu(s) -4.61 3.72 0.14; Cu(s) -1.95 3.82 0.06"}}, "run_times": ["a search for a fragment's poses with the learned potential PET-MAD (74 atoms): 394 s on 16 vCPUs (Intel Xeon).", "a search for a step's saddles with the learned potential PET-MAD (75 atoms): 1,086 s on 16 vCPUs (AMD EPYC).", "rev-vdW-DF2 search for a saddle and its ends in our DFT code, with the learned potential PET-MAD choosing the steps (75 atoms): 647 s on 16 vCPUs (AMD EPYC).", "rev-vdW-DF2 relaxation of a slab in our DFT code (64 atoms): 33 s on 16 vCPUs (AMD EPYC).", "rev-vdW-DF2 single point on a slab in our DFT code, with a search for lower electronic states, 3 runs (64 to 75 atoms): 61 to 417 s each on 16 vCPUs (AMD EPYC, Intel Xeon).", "r²SCAN+rVV10 single point on a slab in our DFT code, with a search for lower electronic states, 2 runs (64 to 75 atoms): 156 to 227 s each on 16 vCPUs (AMD EPYC, Intel Xeon).", "optB88-vdW single point on a slab in our DFT code, with a search for lower electronic states, 2 runs (64 to 75 atoms): 51 to 52 s each on 16 vCPUs (AMD EPYC).", "RPBE single point on a slab in our DFT code, with a search for lower electronic states, 2 runs (64 to 75 atoms): 42 to 84 s each on 16 vCPUs (AMD EPYC, Intel Xeon).", "searches for saddles and their ends with a learned potential, and not DFT (75 atoms): 18 s on one shared H100.", "rev-vdW-DF2 force constants of an adsorbate by finite differences in our DFT code, 2 runs (75 atoms): 359 to 542 s each on 16 vCPUs (AMD EPYC)."]}